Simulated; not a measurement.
{"formula": "Ca2MgSi2O7", "space_group": "P-42_1m", "property": "shifts of the vibrations at Γ with pressure", "method": {"name": "harmonic modes at Γ, from force constants by perturbation theory in r²SCAN, in cells with 2% less and more volume, with the shape and atoms relaxed", "program": "The DFT code, with our own scripts for the modes and their slopes", "known_error": "In our tests on 14 insulators without moments, half of 62 measured slopes, all under 10 cm⁻¹ per GPa, were met within 0.4, and nine in ten within 1.1."}, "notes": ["A Grüneisen parameter is −d ln ν/d ln V, and a slope is that times the frequency over the bulk modulus, both at zero pressure and 0 K.", "Under 50 cm⁻¹ neither a Grüneisen parameter nor a slope counts as a value, since a small error in the forces can change them much.", "In our tests, two codes' Grüneisen parameters differed by up to 0.15 for lines above 170 cm⁻¹, and mostly by up to 0.4 for those from 90 to 150, and none under 90 was compared. For a line near 90 cm⁻¹ that pressure softens fast, they were −5.9 and −4.4.", "Polar modes are taken at their transverse frequencies.", "The remaining notes are on the crystal's structure and ground state.", "The gap in r²SCAN is typically 20 to 30% too narrow, by our tests."], "caution": "Some of these results are doubtful; see the notes after them.", "structure": {"cell": {"a": 7.821, "c": 4.984}, "sites": [["Ca", "4e", 0.1682, 0.6682, 0.4956], ["Mg", "2a", 0, 0, 0], ["Si", "4e", 0.3591, 0.8591, 0.0689], ["O", "2c", 0, 0.5, 0.8141], ["O", "4e", 0.3582, 0.8582, 0.7477], ["O", "8f", 0.0819, 0.1847, 0.7813]], "relaxed_in": "r²SCAN", "starting_structure": "a calculated one from the Materials Project"}, "values": {"highest_mode_slope_cm-1_per_GPa": 7.4, "highest_mode_gruneisen_parameter": 0.7, "least_gruneisen_parameter_of_modes_from_50_cm-1": 0.11, "modes": [{"frequency_cm-1": 44, "symmetry": "A2", "allowed_in": "neither Raman nor infrared", "gruneisen_parameter": null, "slope_cm-1_per_GPa": null, "kinetic_energy_and_motion": "Ca 49%, O 47%"}, {"frequency_cm-1": 70, "symmetry": "E", "allowed_in": "Raman and infrared", "gruneisen_parameter": 5.0, "slope_cm-1_per_GPa": 3.6, "kinetic_energy_and_motion": "O 55%, Ca 30%"}, {"frequency_cm-1": 89, "symmetry": "B1", "allowed_in": "Raman", "gruneisen_parameter": 5.4, "slope_cm-1_per_GPa": 5.0, "kinetic_energy_and_motion": "Ca 91%"}, {"frequency_cm-1": 126, "symmetry": "A1", "allowed_in": "Raman", "gruneisen_parameter": 4.6, "slope_cm-1_per_GPa": 6.0, "kinetic_energy_and_motion": "Ca 92%"}, {"frequency_cm-1": 126, "symmetry": "E", "allowed_in": "Raman and infrared", "gruneisen_parameter": 3.4, "slope_cm-1_per_GPa": 4.4, "kinetic_energy_and_motion": "Ca 49%, O 41%"}, {"frequency_cm-1": 147, "symmetry": "B1", "allowed_in": "Raman", "gruneisen_parameter": 1.0, "slope_cm-1_per_GPa": 1.5, "kinetic_energy_and_motion": "O 73%, Si 22%; turns Si₂O₇ groups"}, {"frequency_cm-1": 154, "symmetry": "E", "allowed_in": "Raman and infrared", "gruneisen_parameter": 1.8, "slope_cm-1_per_GPa": 2.9, "kinetic_energy_and_motion": "O 51%, Ca 28%, Si 16%"}, {"frequency_cm-1": 167, "symmetry": "E", "allowed_in": "Raman and infrared", "gruneisen_parameter": 1.9, "slope_cm-1_per_GPa": 3.3, "kinetic_energy_and_motion": "Ca 65%, O 27%"}, {"frequency_cm-1": 184, "symmetry": "B2", "allowed_in": "Raman and infrared", "gruneisen_parameter": 2.16, "slope_cm-1_per_GPa": 4.1, "kinetic_energy_and_motion": "Ca 58%, O 38%"}, {"frequency_cm-1": 188, "symmetry": "E", "allowed_in": "Raman and infrared", "gruneisen_parameter": 0.33, "slope_cm-1_per_GPa": 0.6, "kinetic_energy_and_motion": "O 59%, Si 31%; shifts Si₂O₇ groups"}, {"frequency_cm-1": 195, "symmetry": "A1", "allowed_in": "Raman", "gruneisen_parameter": 0.93, "slope_cm-1_per_GPa": 1.9, "kinetic_energy_and_motion": "O 62%, Si 28%; shifts Si₂O₇ groups"}, {"frequency_cm-1": 211, "symmetry": "B1", "allowed_in": "Raman", "gruneisen_parameter": 0.5, "slope_cm-1_per_GPa": 1.1, "kinetic_energy_and_motion": "Mg 51%, O 41%"}, {"frequency_cm-1": 217, "symmetry": "A1", "allowed_in": "Raman", "gruneisen_parameter": 1.25, "slope_cm-1_per_GPa": 2.8, "kinetic_energy_and_motion": "O 42%, Ca 39%, Si 18%"}, {"frequency_cm-1": 219, "symmetry": "A2", "allowed_in": "neither Raman nor infrared", "gruneisen_parameter": 0.49, "slope_cm-1_per_GPa": 1.1, "kinetic_energy_and_motion": "Ca 45%, O 39%, Si 16%"}, {"frequency_cm-1": 221, "symmetry": "E", "allowed_in": "Raman and infrared", "gruneisen_parameter": 0.96, "slope_cm-1_per_GPa": 2.2, "kinetic_energy_and_motion": "O 67%, Mg 22%; turns Si₂O₇ groups"}, {"frequency_cm-1": 247, "symmetry": "A2", "allowed_in": "neither Raman nor infrared", "gruneisen_parameter": 0.83, "slope_cm-1_per_GPa": 2.1, "kinetic_energy_and_motion": "O 95%; bends Si₂O₇ groups"}, {"frequency_cm-1": 248, "symmetry": "B2", "allowed_in": "Raman and infrared", "gruneisen_parameter": 0.59, "slope_cm-1_per_GPa": 1.5, "kinetic_energy_and_motion": "O 44%, Mg 26%, Ca 25%"}, {"frequency_cm-1": 261, "symmetry": "E", "allowed_in": "Raman and infrared", "gruneisen_parameter": 1.87, "slope_cm-1_per_GPa": 5.0, "kinetic_energy_and_motion": "Ca 61%, O 38%"}, {"frequency_cm-1": 262, "symmetry": "B1", "allowed_in": "Raman", "gruneisen_parameter": 0.77, "slope_cm-1_per_GPa": 2.1, "kinetic_energy_and_motion": "O 99%; bends Si₂O₇ groups"}, {"frequency_cm-1": 264, "symmetry": "A1", "allowed_in": "Raman", "gruneisen_parameter": 2.09, "slope_cm-1_per_GPa": 5.7, "kinetic_energy_and_motion": "Ca 54%, O 43%"}, {"frequency_cm-1": 273, "symmetry": "B2", "allowed_in": "Raman and infrared", "gruneisen_parameter": 1.42, "slope_cm-1_per_GPa": 4.0, "kinetic_energy_and_motion": "O 52%, Ca 32%"}, {"frequency_cm-1": 309, "symmetry": "A1", "allowed_in": "Raman", "gruneisen_parameter": 0.71, "slope_cm-1_per_GPa": 2.3, "kinetic_energy_and_motion": "O 94%; bends Si₂O₇ groups"}, {"frequency_cm-1": 312, "symmetry": "E", "allowed_in": "Raman and infrared", "gruneisen_parameter": 0.98, "slope_cm-1_per_GPa": 3.2, "kinetic_energy_and_motion": "O 68%, Ca 17%; bends Si₂O₇ groups"}, {"frequency_cm-1": 318, "symmetry": "B2", "allowed_in": "Raman and infrared", "gruneisen_parameter": 1.04, "slope_cm-1_per_GPa": 3.4, "kinetic_energy_and_motion": "Mg 30%, O 30%, Ca 30%"}, {"frequency_cm-1": 358, "symmetry": "E", "allowed_in": "Raman and infrared", "gruneisen_parameter": 0.68, "slope_cm-1_per_GPa": 2.5, "kinetic_energy_and_motion": "O 60%, Mg 29%; bends Si₂O₇ groups"}, {"frequency_cm-1": 376, "symmetry": "B2", "allowed_in": "Raman and infrared", "gruneisen_parameter": 1.02, "slope_cm-1_per_GPa": 4.0, "kinetic_energy_and_motion": "O 62%, Ca 21%, Si 18%; bends Si₂O₇ groups"}, {"frequency_cm-1": 393, "symmetry": "E", "allowed_in": "Raman and infrared", "gruneisen_parameter": 0.49, "slope_cm-1_per_GPa": 2.0, "kinetic_energy_and_motion": "O 51%, Mg 42%"}, {"frequency_cm-1": 442, "symmetry": "B1", "allowed_in": "Raman", "gruneisen_parameter": 0.11, "slope_cm-1_per_GPa": 0.5, "kinetic_energy_and_motion": "O 70%, Si 30%; bends Si₂O₇ groups"}, {"frequency_cm-1": 446, "symmetry": "A2", "allowed_in": "neither Raman nor infrared", "gruneisen_parameter": 0.48, "slope_cm-1_per_GPa": 2.2, "kinetic_energy_and_motion": "O 61%, Si 36%; bends Si₂O₇ groups"}, {"frequency_cm-1": 464, "symmetry": "E", "allowed_in": "Raman and infrared", "gruneisen_parameter": 0.3, "slope_cm-1_per_GPa": 1.4, "kinetic_energy_and_motion": "O 66%, Si 31%; bends Si₂O₇ groups"}, {"frequency_cm-1": 473, "symmetry": "A1", "allowed_in": "Raman", "gruneisen_parameter": 0.71, "slope_cm-1_per_GPa": 3.5, "kinetic_energy_and_motion": "O 95%; bends Si₂O₇ groups"}, {"frequency_cm-1": 491, "symmetry": "A2", "allowed_in": "neither Raman nor infrared", "gruneisen_parameter": 1.01, "slope_cm-1_per_GPa": 5.1, "kinetic_energy_and_motion": "O 99%; bends Si₂O₇ groups"}, {"frequency_cm-1": 491, "symmetry": "B2", "allowed_in": "Raman and infrared", "gruneisen_parameter": 0.76, "slope_cm-1_per_GPa": 3.9, "kinetic_energy_and_motion": "O 87%; bends Si₂O₇ groups"}, {"frequency_cm-1": 514, "symmetry": "E", "allowed_in": "Raman and infrared", "gruneisen_parameter": 0.7, "slope_cm-1_per_GPa": 3.8, "kinetic_energy_and_motion": "O 78%; bends Si₂O₇ groups"}, {"frequency_cm-1": 545, "symmetry": "B1", "allowed_in": "Raman", "gruneisen_parameter": 1.63, "slope_cm-1_per_GPa": 9.2, "kinetic_energy_and_motion": "O 52%, Mg 40%; stretches Mg–O"}, {"frequency_cm-1": 586, "symmetry": "E", "allowed_in": "Raman and infrared", "gruneisen_parameter": 1.14, "slope_cm-1_per_GPa": 6.9, "kinetic_energy_and_motion": "O 50%, Mg 36%; stretches Mg–O"}, {"frequency_cm-1": 606, "symmetry": "A1", "allowed_in": "Raman", "gruneisen_parameter": 0.67, "slope_cm-1_per_GPa": 4.2, "kinetic_energy_and_motion": "O 73%, Si 27%; bends Si₂O₇ groups"}, {"frequency_cm-1": 626, "symmetry": "E", "allowed_in": "Raman and infrared", "gruneisen_parameter": 0.98, "slope_cm-1_per_GPa": 6.4, "kinetic_energy_and_motion": "O 65%, Mg 22%; bends Si₂O₇ groups"}, {"frequency_cm-1": 636, "symmetry": "B2", "allowed_in": "Raman and infrared", "gruneisen_parameter": 0.83, "slope_cm-1_per_GPa": 5.5, "kinetic_energy_and_motion": "O 72%; bends Si₂O₇ groups"}, {"frequency_cm-1": 660, "symmetry": "A1", "allowed_in": "Raman", "gruneisen_parameter": 0.57, "slope_cm-1_per_GPa": 3.9, "kinetic_energy_and_motion": "Si 50%, O 50%; stretches Si–O symmetrically"}, {"frequency_cm-1": 678, "symmetry": "B2", "allowed_in": "Raman and infrared", "gruneisen_parameter": 0.64, "slope_cm-1_per_GPa": 4.5, "kinetic_energy_and_motion": "Si 53%, O 45%; stretches Si–O symmetrically"}, {"frequency_cm-1": 856, "symmetry": "E", "allowed_in": "Raman and infrared", "gruneisen_parameter": 0.49, "slope_cm-1_per_GPa": 4.4, "kinetic_energy_and_motion": "O 87%; stretches Si–O symmetrically"}, {"frequency_cm-1": 912, "symmetry": "A1", "allowed_in": "Raman", "gruneisen_parameter": 0.39, "slope_cm-1_per_GPa": 3.7, "kinetic_energy_and_motion": "O 79%, Si 21%; stretches Si–O symmetrically"}, {"frequency_cm-1": 916, "symmetry": "B2", "allowed_in": "Raman and infrared", "gruneisen_parameter": 0.41, "slope_cm-1_per_GPa": 3.9, "kinetic_energy_and_motion": "O 76%, Si 22%; stretches Si–O symmetrically"}, {"frequency_cm-1": 937, "symmetry": "B1", "allowed_in": "Raman", "gruneisen_parameter": 0.52, "slope_cm-1_per_GPa": 5.0, "kinetic_energy_and_motion": "O 60%, Si 39%; stretches Si–O antisymmetrically"}, {"frequency_cm-1": 940, "symmetry": "E", "allowed_in": "Raman and infrared", "gruneisen_parameter": 0.49, "slope_cm-1_per_GPa": 4.8, "kinetic_energy_and_motion": "O 57%, Si 43%; stretches Si–O antisymmetrically"}, {"frequency_cm-1": 980, "symmetry": "E", "allowed_in": "Raman and infrared", "gruneisen_parameter": 0.58, "slope_cm-1_per_GPa": 5.8, "kinetic_energy_and_motion": "O 64%, Si 36%; stretches Si–O antisymmetrically"}, {"frequency_cm-1": 1005, "symmetry": "A2", "allowed_in": "neither Raman nor infrared", "gruneisen_parameter": 0.47, "slope_cm-1_per_GPa": 4.8, "kinetic_energy_and_motion": "O 59%, Si 41%; stretches Si–O antisymmetrically"}, {"frequency_cm-1": 1007, "symmetry": "A1", "allowed_in": "Raman", "gruneisen_parameter": 0.51, "slope_cm-1_per_GPa": 5.3, "kinetic_energy_and_motion": "O 55%, Si 45%; stretches Si–O antisymmetrically"}, {"frequency_cm-1": 1014, "symmetry": "B2", "allowed_in": "Raman and infrared", "gruneisen_parameter": 0.5, "slope_cm-1_per_GPa": 5.3, "kinetic_energy_and_motion": "O 53%, Si 46%; stretches Si–O antisymmetrically"}, {"frequency_cm-1": 1025, "symmetry": "E", "allowed_in": "Raman and infrared", "gruneisen_parameter": 0.7, "slope_cm-1_per_GPa": 7.4, "kinetic_energy_and_motion": "O 75%, Si 24%; stretches Si–O antisymmetrically"}], "bulk_modulus_GPa": 97, "percent_change_of_axes_for_1_percent_of_volume": {"a": 0.31, "c": 0.39}}, "measured": ["Measured: bulk modulus 93.5 GPa (powder, synchrotron X-ray diffraction).", "Measured: bulk modulus 99 GPa (powder, synchrotron X-ray diffraction below about 1.7 GPa)."], "ground_state": {"method": "r²SCAN", "program": "dft", "energy_above_hull_meV_per_atom": 21, "magnetic_order": "none"}, "notes_on_the_results": {"notes": ["Its harmonic spectrum, by frozen waves, has a mode of 26i cm⁻¹ at X, so the crystal may distort at 0 K, and all of this is for the undistorted structure."]}, "run_times": {"this_property": ["r²SCAN relaxation in a fixed cell, 5 runs (24 atoms, 128 k-points): from 15 s to 28 s (both of those: 2 steps) on 16 vCPUs (AMD EPYC), summing to 1.7 min.", "r²SCAN DFPT Γ-point phonons with their ground state, 3 runs (24 atoms, 45 k-points): 38 to 43 s each on 16 vCPUs (AMD EPYC), summing to 2.0 min.", "Together these used 60 vCPU-minutes."]}}